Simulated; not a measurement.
{"formula": "Y2Cu5Al5", "space_group": "Pmmm", "property": "Bader charges", "method": {"name": "r²SCAN, with Bader's analysis of the density", "program": "our DFT code", "known_error": "In our tests on over 100 crystals, our DFT code's and VASP's mean charges of an element differed by 0.01 e in the median, and by about 0.3 e at most, in perchlorates, where our DFT code's match a calculation with all the electrons."}, "notes": ["Sites are numbered by element in the order of the structure's list, and are given only where an element's atoms differ by 0.05 e or more.", "A Bader charge is not an oxidation state: in a salt it's usually smaller, and in an alloy it also counts how the atoms share the space.", "Our own script averages the atoms' charges, and gives any maximum of the density on a bond between two like atoms of a non-metal or metalloid to those atoms.", "Electrons between the atoms, as in an electride, count as an atom's unless the density has a maximum there."], "structure": {"cell": {"a": 4.069, "b": 5.271, "c": 8.977}, "sites": [["Y", "1a", 0, 0, 0], ["Y", "1g", 0, 0.5, 0.5], ["Cu", "1d", 0.5, 0, 0.5], ["Cu", "2q", 0, 0, 0.3373], ["Cu", "2r", 0, 0.5, 0.1674], ["Al", "1f", 0.5, 0.5, 0], ["Al", "4v", 0.5, 0.249, 0.2607]], "relaxed_in": "r²SCAN", "starting_structure": "a calculated one from the Alexandria database"}, "values": {"mean_charges_e": {"Y": 1.67, "Cu": -1.4, "Al": 0.74}, "charges_of_unlike_sites_e": {"Cu1": -1.1, "Cu2": -1.22, "Cu3": -1.74, "Al1": 0.55, "Al2": 0.78}, "mean_basin_volumes_Å3": {"Y": 15.8, "Cu": 19.1, "Al": 13.1}}, "ground_state": {"method": "r²SCAN", "program": "our DFT code", "energy_above_hull_meV_per_atom": 0, "magnetic_order": "none"}, "run_times": {"this_property": ["Our DFT code, r²SCAN single point with Bader charges (12 atoms, 448 k-points): 51 s on 4 vCPUs (AMD EPYC)."]}}